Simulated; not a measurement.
{"formula": "Hf8NiIr3", "space_group": "C222", "property": "orbital make-up of the electronic states", "method": {"name": "r²SCAN, with Löwdin's projections of the states", "program": "our DFT code", "known_error": "In our tests on 61 crystals, our DFT code and VASP agreed within 0.05 eV on a centre and 1 point on a share nine times in ten, but another choice of orbitals often changes a share by 10 to 60% of itself, and typically moves a centre by 0.1 eV, or by 0.3 for an early metal's d and 0.7 for a metal's p."}, "notes": ["Our DFT code projects the states on free atoms' orbitals, made orthogonal by Löwdin's method, and our own script averages over energy, so counts and shares are approximate.", "A shell's centre is the mean energy of the middle 80% of its filled states, over all its element's atoms, and its marks are the means around their 10% and 90% points. Its count includes its share of the bonds, so a formally empty shell has one too.", "Energies are from the Fermi level, and states are counted down to −12 eV, or −17 for Hf 5d. A shell may have gaps between its marks, so its centre is a mean and needn't be a level. Weight in a distant band can pull a mark far out, and the centre too.", "Densities of states are of both spins, and are converged to about 5%, except beside narrow peaks and in dips. Those at the Fermi level are averaged over about 0.1 eV, so beside a steep edge they take in its tail.", "The rest of the states lies in shells that aren't named, such as most elements' outer s, or in no orbital, as between the atoms. Most metals' empty p shells aren't projected on, so their neighbours' counts and shares take in part of that weight.", "These states are calculated without spin–orbit coupling, which would split Hf 5d and Ir 5d."], "values": {"filled_shells": {"Hf 5d": {"electrons_per_atom": 3.0, "centre_eV": -2.16, "lower_mark_eV": -4.8, "upper_mark_eV": -0.3}, "Ni 3d": {"electrons_per_atom": 8.8, "centre_eV": -2.46, "lower_mark_eV": -3.5, "upper_mark_eV": -1.5}, "Ir 5d": {"electrons_per_atom": 7.9, "centre_eV": -3.67, "lower_mark_eV": -5.0, "upper_mark_eV": -1.9}}, "states_at_the_fermi_level_per_eV_per_atom": 0.93, "mean_states_per_eV_per_atom_in_ranges_from_the_fermi_level": {"−1.5 to 0 eV": 0.81, "−0.3 to 0 eV": 0.84, "0 to 0.3 eV": 0.92, "0 to 1.5 eV": 0.88}, "shares_at_the_fermi_level_percent": {"Hf 5d": 72, "Ir 5d": 10, "Ni 3d": 5, "the rest": 13}, "states_at_the_fermi_level_per_eV_per_atom_of_its_element": {"Hf 5d": 1.0, "Ni 3d": 0.57, "Ir 5d": 0.39}}, "structure": {"cell": {"a": 5.63, "b": 9.129, "c": 9.04}, "sites": [["Hf", "4k", 0.25, 0.25, 0.0744], ["Hf", "4k", 0.25, 0.25, 0.4228], ["Hf", "8l", 0.2465, 0.0782, 0.7517], ["Ni", "2a", 0, 0, 0], ["Ir", "2b", 0, 0.5, 0], ["Ir", "2c", 0.5, 0, 0.5], ["Ir", "2d", 0, 0, 0.5]], "relaxed_in": "r²SCAN", "starting_structure": "a calculated one, made by putting other elements into a structure from the Materials Project or the Crystallography Open Database and relaxing it with the learned potential PET-OMat"}, "ground_state": {"method": "r²SCAN", "program": "our DFT code", "energy_above_hull_meV_per_atom": 57, "magnetic_order": "none"}, "notes_on_the_results": {"notes": ["Within 1.5 eV of the Fermi level the density of states, per eV and atom and averaged over about 0.1 eV, is highest (1.21) at +0.60 eV. It stays above half of that from −1.08 to +1.18 eV. Within 1.5 eV of the Fermi level it is lowest (0.41) at −1.45 eV."]}, "run_times": {"this_property": ["Our DFT code, r²SCAN single point with density of states (12 atoms, 256 k-points, 1,568-point k-mesh for the density of states): 3.3 min on 16 vCPUs (Intel Xeon)."]}}